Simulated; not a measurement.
{"formula": "Zr6MnS2", "space_group": "P-62m", "property": "Bader charges", "method": {"name": "r²SCAN, with Bader's analysis of the density", "program": "our DFT code", "known_error": "In our tests on over 100 crystals, our DFT code's and VASP's mean charges of an element differed by 0.01 e in the median, and by about 0.3 e at most, in perchlorates, where our DFT code's match a calculation with all the electrons."}, "notes": ["Sites are numbered by element in the order of the structure's list, and are given only where an element's atoms differ by 0.05 e or more.", "A Bader charge is not an oxidation state: in a salt it's usually smaller, and in an alloy it also counts how the atoms share the space.", "Our own script averages the atoms' charges, and gives any maximum of the density on a bond between two like atoms of a non-metal or metalloid to those atoms.", "Electrons between the atoms, as in an electride, count as an atom's unless the density has a maximum there.", "The remaining notes are on the crystal's structure and ground state.", "r²SCAN can give a metal moments that are too large, or that the real one lacks, and can choose the wrong order."], "structure": {"cell": {"a": 7.317, "c": 3.625}, "sites": [["Zr", "3f", 0.4208, 0, 0], ["Zr", "3g", 0.7475, 0, 0.5], ["Mn", "1a", 0, 0, 0], ["S", "2d", "1/3", "2/3", 0.5]], "relaxed_in": "r²SCAN", "starting_structure": "a calculated one from the Alexandria database"}, "values": {"mean_charges_e": {"Zr": 0.83, "Mn": -1.67, "S": -1.67}, "charges_of_unlike_sites_e": {"Zr1": 0.88, "Zr2": 0.79}, "mean_basin_volumes_Å3": {"Zr": 17.4, "Mn": 20.1, "S": 21.7}}, "ground_state": {"method": "r²SCAN", "program": "our DFT code", "energy_above_hull_meV_per_atom": 117, "magnetic_order": "antiferromagnetic"}, "run_times": {"this_property": ["Our DFT code, r²SCAN single point with Bader charges (18 atoms, 336 k-points, spin-polarised): 88 s on 16 vCPUs (AMD EPYC)."]}}